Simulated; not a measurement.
{"molecule": "CoHF", "what": "How fluorohydridocobalt ionises, takes up an electron and breaks into ions, in the gas", "formula": "HCoF", "about": "Each species is calculated as one molecule in vacuum, in its lowest form found. Molecules are chosen to fill series, and some have never been made.", "series": ["The ions of MHF, in the gas", "The ions of CoFX, in the gas", "The ions of CoHX, in the gas", "The ions of CoHₙF, in the gas", "The ions of CoH₂₋ₙFₙ, in the gas", "The ions of CoHFₙ, in the gas", "Ions by the loss of H from MHF, in the gas", "Ions by the loss of X from CoFX, in the gas", "Ions by the loss of H from CoHX, in the gas", "Ions by the loss of H from CoHFₙ, in the gas", "Ions by the loss of F from MHF, in the gas", "Ions by the loss of F from CoFX, in the gas", "Ions by the loss of X from CoHX, in the gas", "Ions by the loss of F from CoHₙF, in the gas"], "method": {"program": "PySCF 2.15.1, with density fitting. Our own code converges most of its orbitals, by direct minimisation, moves the atoms, and does some of its sums in a faster order.", "structures": "Relaxed in ωB97X-D3(BJ) and def2-TZVP (def2-SVP on C and H past 12 atoms), with core potentials beyond Kr, and with diffuse s and p functions for an anion. Differences of its forces gave the harmonic vibrations. Hirshfeld's charges and spins rest on spherical, spin-restricted Hartree–Fock atoms in their ground configurations, with fractional fillings.", "search": "A neutral's shapes, conformers and spins were searched with the learned potential OrbMol-v2, and then with DFT. Each ion was relaxed in its likely spins, first in def2-SVP, from the neutral's structure, from forms that the potential proposed and, with up to 8 atoms, from stretched and bent ones. It's the lowest form that any start reached, even if its bonds changed. Other isomers weren't searched for, and may lie lower.", "energies": "Differences of single points on those structures, with all electrons and scalar relativity (X2C), in x2c-TZVPPall with diffuse s, p and d functions (on H, x2c-TZVPall with a diffuse s). Each electronic state is the lowest found in ωB97X-D3(BJ), and the other methods start from it. Open shells are unrestricted, and so is a singlet where that was found to lower it. The main method is ωB97M-V, whose VV10 term is added after convergence, and B2GP-PLYP is a double hybrid. Each species has the spin that is lowest in ωB97M-V, unless all three other functionals put another lower. PBE0, and r²SCAN more so, tend to spread a hole or an extra electron too widely, which makes such ions too stable. An anion counts only if it holds its electron, in ωB97M-V and at its own structure, since the energy of one that doesn't depends on the basis.", "CCSD(T)": "On BHandHLYP's determinant of the same state, in x2c-QZVPPall with diffuse s to f functions (on H, x2c-TZVPPall with diffuse s and p). The empty orbitals are cut to the natural ones with fillings over about 10⁻⁴, and MP2 adds the rest. The valence is correlated, with the outer core of groups 1 to 12 and the filled d shell of groups 13 and 14. It isn't extrapolated to a complete basis.", "shared_terms": "Every method's value includes the same spin–orbit shift, from two-component X2C with Boettger's screening, in a split-valence basis, with 30% exact and 70% non-collinear Slater exchange, whose spin part is scaled where a transition metal's spin would otherwise change. In tests that scaling itself lowered a state by up to 0.14 eV (2% of an ionisation energy), and which states had it isn't recorded. The shift can also miss much of a degenerate level's lowering, which matters most in small radicals of heavy metals. Adiabatic values and thresholds are for 0 K, with the same unscaled zero-point energies. Vertical ones have none. An affinity is positive where the anion lies below the neutral.", "neutrals_whose_search_was_refined_in_PBE0-D3(BJ)_in_dft": ["CoHF", "CoF"]}, "checks_against_measurements": ["On 24 measured vertical ionisation energies of transition metals' compounds (d⁰ and d¹⁰ halides and oxides, metallocenes and two carbonyls), ωB97M-V is off by a mean of 0.22 eV (2.3%), which passes the limit of 5% that was set beforehand, as do its trends. It had no case like this one, so this counts as unchecked.", "On 23 measured adiabatic ionisation energies of transition metals' compounds (small oxides, carbonyls, Cp compounds and three monofluorides), ωB97M-V is off by a mean of 0.22 eV (2.9%), which passes the limit of 5% that was set beforehand, as do its trends. It had no case like this one, so this counts as unchecked.", "On 36 measured adiabatic electron affinities of transition metals' compounds (mostly oxides and carbonyls, with only two halides), ωB97M-V is off by a mean of 0.20 eV (9.8%), which passes the limit of 12% that was set beforehand, as do its trends. It had no case like this one, so this counts as unchecked.", "On 14 measured vertical detachment energies (two thirds of them of metal halides' closed-shell anions), ωB97M-V is off by a mean of 0.13 eV (2.7%), but that is too few to judge. It gave no value for 1 more. Its mean signed error is -2.0%, and its largest is 0.22 eV. Its differences between related molecules are 17% off, and 5 of the 5 that are clearly not zero have the right sign. The other methods' mean errors are PBE0-D3(BJ) 11.1% on 14, r²SCAN-D4 15.0% on 14, B2GP-PLYP-D3(BJ) 5.4% on 14, CCSD(T) 1.2% on 14.", "On 16 measured thresholds of dissociative ionisation (of halomethanes, three hydrides and three carbonyls), ωB97M-V is off by a mean of 0.25 eV (2.1%), which passes the limit of 3% that was set beforehand, as do its trends. It had no case like this one, so this counts as unchecked.", "Vertical affinities and the other thresholds have no check of their own."], "check_of_the_search": "120 of these molecules, of up to 25 atoms, were drawn at random and calculated again from other starts, with twice the search. Of 63 main-group ones, 59 kept their ionisation energies and adiabatic affinity within 0.05 eV (about 0.5% of an ionisation energy), and in 1 a value changed by over 0.2 eV or only one search found the ion. Of 57 with a transition metal, 54 kept their ionisation energies and adiabatic affinity within 0.05 eV (about 0.5% of an ionisation energy), and in none a value changed by over 0.2 eV or only one search found the ion.", "check_in_a_second_code": "Psi4 1.11 repeated ωB97M-V's single points for 56 small molecules drawn at random, from its own first guess and with no search for the electronic state. Of 99 adiabatic ionisation energies and affinities, 88 agree within 0.02 eV (about 0.2% of an ionisation energy, or 1% of an affinity), and 9 differ by over 0.1 eV. In 8 of those Psi4's total energies are the higher, as they would be if it stopped in a higher state. The median difference is 0.3 meV. ", "doubts": ["Some of these results are doubtful; see the notes after them."], "ionisation": {"vertical_ionisation_energy": {"eV": {"ωB97M-V": 11.22, "PBE0-D3(BJ)": 11.02, "r²SCAN-D4": 10.67, "B2GP-PLYP-D3(BJ)": 11.28, "CCSD(T)": 11.21}, "agreement": "They agree on its sign, and span 0.61 eV (5% of ωB97M-V's).", "of_which_eV": {"spin–orbit": 0.0}}, "adiabatic_ionisation_energy": {"eV": {"ωB97M-V": 10.51, "PBE0-D3(BJ)": 10.45, "r²SCAN-D4": 10.15, "B2GP-PLYP-D3(BJ)": 10.72, "CCSD(T)": 10.41}, "agreement": "They agree on its sign, and span 0.57 eV (5% of ωB97M-V's).", "of_which_eV": {"zero-point": -0.02, "spin–orbit": 0.0}}, "the_ion's_relaxation_from_the_neutral's_structure_in_ωB97M-V_eV": -0.68, "the_orbital_that_is_emptied_in_ωB97M-V": {"percent_on": {"Co 3d": 93, "F 2p": 7}, "rms_radius_Å": 0.8, "without_that_electron_it_is_a": "quintet"}}, "attachment": {"vertical_electron_affinity": {"eV": {"ωB97M-V": 1.6, "PBE0-D3(BJ)": 1.5, "r²SCAN-D4": 1.82, "B2GP-PLYP-D3(BJ)": 1.36, "CCSD(T)": 1.57}, "agreement": "They agree on its sign, and span 0.46 eV (29% of ωB97M-V's).", "of_which_eV": {"spin–orbit": 0.0}}, "adiabatic_electron_affinity": {"eV": {"ωB97M-V": 1.65, "PBE0-D3(BJ)": 1.54, "r²SCAN-D4": 1.84, "B2GP-PLYP-D3(BJ)": 1.43, "CCSD(T)": 1.58}, "agreement": "They agree on its sign, and span 0.41 eV (25% of ωB97M-V's).", "of_which_eV": {"zero-point": 0.02, "spin–orbit": 0.0}}, "anion's_vertical_detachment_energy": {"eV": {"ωB97M-V": 1.71, "PBE0-D3(BJ)": 1.61, "r²SCAN-D4": 1.92, "B2GP-PLYP-D3(BJ)": 1.48, "CCSD(T)": 1.66}, "agreement": "They agree on its sign, and span 0.44 eV (26% of ωB97M-V's).", "of_which_eV": {"spin–orbit": 0.0}}, "the_ion's_relaxation_from_the_neutral's_structure_in_ωB97M-V_eV": -0.03, "the_extra_electron's_orbital_in_the_relaxed_anion_in_ωB97M-V": {"percent_on": {"Co 3d": 60, "Co 4s": 38}, "rms_radius_Å": 1.4, "without_that_electron_it_is_a": "quartet"}}, "breaking": {"a_threshold_is": "The least energy that an electron has to bring, for two parts at rest in their lowest forms. An ion can appear later than that, since no barrier or rate of breaking is calculated, and attachment happens only at the molecule's resonances, which aren't calculated either. A negative threshold means that the step gives out energy. To break a bond into neutrals or an ion pair, an electron usually has to excite the molecule first, which can take several eV more than the energy given. Only the breaks that are listed were calculated, and another, such as one within a ligand or the loss of H2 or HX, may need less.", "breaks": [{"parts": [{"species": "CoF", "name": "cobalt monofluoride", "spins": {"CoF": "triplet", "CoF⁺": "quartet", "CoF⁻": "quartet"}, "in_ωB97M-V_eV": {"adiabatic ionisation energy": 8.71, "adiabatic electron affinity": 1.41}}, {"species": "H", "name": "hydrogen atom", "spins": {"H": "doublet", "H⁺": "singlet", "H⁻": "singlet"}, "in_ωB97M-V_eV": {"adiabatic ionisation energy": 13.45, "adiabatic electron affinity": 0.76}}], "thresholds": [{"bond dissociation energy at 0 K": "CoHF → CoF + H", "eV": {"ωB97M-V": 2.88, "PBE0-D3(BJ)": 2.9, "r²SCAN-D4": 2.85, "B2GP-PLYP-D3(BJ)": 3.08, "CCSD(T)": 3.06}, "agreement": "They agree on its sign, and span 0.23 eV (8% of ωB97M-V's).", "of_which_eV": {"zero-point": -0.16, "spin–orbit": -0.08}}, {"dissociative ionisation": "e⁻ + CoHF → CoF⁺ + H + 2 e⁻", "eV": {"ωB97M-V": 11.59, "PBE0-D3(BJ)": 11.52, "r²SCAN-D4": 11.65, "B2GP-PLYP-D3(BJ)": 11.55, "CCSD(T)": 11.63}, "agreement": "They agree on its sign, and span 0.13 eV (1% of ωB97M-V's).", "of_which_eV": {"zero-point": -0.15, "spin–orbit": 0.0}, "dissociation_energy_of_CoHF⁺_into_these_in_ωB97M-V_eV": 1.07}, {"dissociative ionisation": "e⁻ + CoHF → CoF + H⁺ + 2 e⁻", "eV": {"ωB97M-V": 16.33, "PBE0-D3(BJ)": 16.53, "r²SCAN-D4": 16.46, "B2GP-PLYP-D3(BJ)": 16.65, "CCSD(T)": 16.66}, "agreement": "They agree on its sign, and span 0.33 eV (2% of ωB97M-V's).", "of_which_eV": {"zero-point": -0.16, "spin–orbit": -0.08}, "dissociation_energy_of_CoHF⁺_into_these_in_ωB97M-V_eV": 5.82}, {"dissociative attachment": "e⁻ + CoHF → CoF⁻ + H", "eV": {"ωB97M-V": 1.46, "PBE0-D3(BJ)": 1.41, "r²SCAN-D4": 1.32, "B2GP-PLYP-D3(BJ)": 1.5, "CCSD(T)": 1.47}, "agreement": "They agree on its sign, and span 0.18 eV (12% of ωB97M-V's).", "of_which_eV": {"zero-point": -0.17, "spin–orbit": 0.0}, "dissociation_energy_of_CoHF⁻_into_these_in_ωB97M-V_eV": 3.11}, {"dissociative attachment": "e⁻ + CoHF → CoF + H⁻", "eV": {"ωB97M-V": 2.11, "PBE0-D3(BJ)": 2.31, "r²SCAN-D4": 2.17, "B2GP-PLYP-D3(BJ)": 2.57, "CCSD(T)": 2.34}, "agreement": "They agree on its sign, and span 0.46 eV (22% of ωB97M-V's).", "of_which_eV": {"zero-point": -0.16, "spin–orbit": -0.08}, "dissociation_energy_of_CoHF⁻_into_these_in_ωB97M-V_eV": 3.76}, {"ion pair": "e⁻ + CoHF → CoF⁺ + H⁻ + e⁻", "eV": {"ωB97M-V": 10.82, "PBE0-D3(BJ)": 10.94, "r²SCAN-D4": 10.97, "B2GP-PLYP-D3(BJ)": 11.04, "CCSD(T)": 10.91}, "agreement": "They agree on its sign, and span 0.22 eV (2% of ωB97M-V's).", "of_which_eV": {"zero-point": -0.15, "spin–orbit": 0.0}}]}, {"parts": [{"species": "CoH", "name": "cobalt monohydride", "spins": {"CoH": "triplet", "CoH⁺": "quartet", "CoH⁻": "quartet"}, "in_ωB97M-V_eV": {"adiabatic ionisation energy": 8.07, "adiabatic electron affinity": 0.5}}, {"species": "F", "name": "fluorine atom", "spins": {"F": "doublet", "F⁺": "triplet", "F⁻": "singlet"}, "in_ωB97M-V_eV": {"adiabatic ionisation energy": 17.43, "adiabatic electron affinity": 3.34}}], "thresholds": [{"bond dissociation energy at 0 K": "CoHF → CoH + F", "eV": {"ωB97M-V": 4.91, "PBE0-D3(BJ)": 4.93, "r²SCAN-D4": 4.93, "B2GP-PLYP-D3(BJ)": 5.5, "CCSD(T)": 5.19}, "agreement": "They agree on its sign, and span 0.59 eV (12% of ωB97M-V's).", "of_which_eV": {"zero-point": -0.09, "spin–orbit": 0.0}}, {"dissociative ionisation": "e⁻ + CoHF → CoH⁺ + F + 2 e⁻", "eV": {"ωB97M-V": 12.98, "PBE0-D3(BJ)": 12.89, "r²SCAN-D4": 13.12, "B2GP-PLYP-D3(BJ)": 13.0, "CCSD(T)": 13.09}, "agreement": "They agree on its sign, and span 0.23 eV (2% of ωB97M-V's).", "of_which_eV": {"zero-point": -0.08, "spin–orbit": 0.0}, "dissociation_energy_of_CoHF⁺_into_these_in_ωB97M-V_eV": 2.47}, {"dissociative ionisation": "e⁻ + CoHF → CoH + F⁺ + 2 e⁻", "eV": {"ωB97M-V": 22.34, "PBE0-D3(BJ)": 22.36, "r²SCAN-D4": 22.46, "B2GP-PLYP-D3(BJ)": 22.87, "CCSD(T)": 22.51}, "agreement": "They agree on its sign, and span 0.53 eV (2% of ωB97M-V's).", "of_which_eV": {"zero-point": -0.09, "spin–orbit": 0.0}, "dissociation_energy_of_CoHF⁺_into_these_in_ωB97M-V_eV": 11.83}, {"dissociative attachment": "e⁻ + CoHF → CoH⁻ + F", "eV": {"ωB97M-V": 4.41, "PBE0-D3(BJ)": 4.29, "r²SCAN-D4": 4.18, "B2GP-PLYP-D3(BJ)": 4.8, "CCSD(T)": 4.55}, "agreement": "They agree on its sign, and span 0.62 eV (14% of ωB97M-V's).", "of_which_eV": {"zero-point": -0.11, "spin–orbit": 0.0}, "dissociation_energy_of_CoHF⁻_into_these_in_ωB97M-V_eV": 6.06}, {"dissociative attachment": "e⁻ + CoHF → CoH + F⁻", "eV": {"ωB97M-V": 1.58, "PBE0-D3(BJ)": 1.71, "r²SCAN-D4": 1.65, "B2GP-PLYP-D3(BJ)": 2.15, "CCSD(T)": 1.84}, "agreement": "They agree on its sign, and span 0.57 eV (36% of ωB97M-V's).", "of_which_eV": {"zero-point": -0.09, "spin–orbit": 0.0}, "dissociation_energy_of_CoHF⁻_into_these_in_ωB97M-V_eV": 3.23}, {"ion pair": "e⁻ + CoHF → CoH⁺ + F⁻ + e⁻", "eV": {"ωB97M-V": 9.65, "PBE0-D3(BJ)": 9.67, "r²SCAN-D4": 9.83, "B2GP-PLYP-D3(BJ)": 9.65, "CCSD(T)": 9.74}, "agreement": "They agree on its sign, and span 0.18 eV (2% of ωB97M-V's).", "of_which_eV": {"zero-point": -0.08, "spin–orbit": 0.0}}]}], "notes": ["In ωB97M-V the lowest dissociative ionisation here is e⁻ + CoHF → CoF⁺ + H + 2 e⁻, at 11.59 eV. It's the lowest in the other methods too.", "In ωB97M-V the lowest dissociative attachment here is e⁻ + CoHF → CoF⁻ + H, at 1.46 eV. It's the lowest in the other methods too."]}, "structures": [{"species": "CoHF", "spin": "quartet", "⟨S²⟩_in_ωB97M-V": 3.76, "in_ωB97X-D3(BJ)": {"parts": [{"part": "Co", "count": 1, "Hirshfeld_charge_e": 0.52, "Hirshfeld_spin": 2.9}, {"part": "H", "count": 1, "distances_Å": {"Co–H": 1.575}, "Hirshfeld_charge_e": -0.16, "Hirshfeld_spin": 0.0}, {"part": "F", "count": 1, "distances_Å": {"Co–F": 1.77}, "Hirshfeld_charge_e": -0.36, "Hirshfeld_spin": 0.1}], "angles_degrees": {"F–Co–H": [180]}, "zero_point_energy_eV": 0.202, "harmonic_wavenumbers_cm⁻¹": "374 378 646 1865", "atoms_Å": "Co 0.000 0.000 0.000; H -0.825 -1.266 -0.445; F 0.930 1.420 0.504"}}, {"species": "CoHF⁺", "spin": "triplet", "⟨S²⟩_in_ωB97M-V": 2.19, "spins_relaxed": ["singlet", "triplet", "quintet", "septet"], "electronic_energies_of_other_low_spins_over_this_one_eV": {"quintet": {"ωB97M-V": 0.31, "PBE0-D3(BJ)": 0.15, "r²SCAN-D4": 0.13, "B2GP-PLYP-D3(BJ)": 0.12}}, "starts_relaxed": {"by the learned potential": 58, "by DFT": 21}, "in_ωB97X-D3(BJ)": {"parts": [{"part": "Co", "count": 1, "Hirshfeld_charge_e": 0.98, "Hirshfeld_spin": 2.12}, {"part": "H", "count": 1, "distances_Å": {"Co–H": 1.49}, "Hirshfeld_charge_e": 0.15, "Hirshfeld_spin": -0.25}, {"part": "F", "count": 1, "distances_Å": {"Co–F": 1.666}, "Hirshfeld_charge_e": -0.12, "Hirshfeld_spin": 0.13}], "angles_degrees": {"F–Co–H": [91]}, "zero_point_energy_eV": 0.179, "harmonic_wavenumbers_cm⁻¹": "548 774 1572", "atoms_Å": "Co 0.000 0.000 0.000; H -1.133 -0.291 -0.923; F -0.038 1.613 -0.414"}}, {"species": "CoHF⁻", "spin": "triplet", "⟨S²⟩_in_ωB97M-V": 2.04, "spins_relaxed": ["singlet", "triplet", "quintet"], "starts_relaxed": {"by the learned potential": 26, "by DFT": 14}, "in_ωB97X-D3(BJ)": {"parts": [{"part": "Co", "count": 1, "Hirshfeld_charge_e": -0.29, "Hirshfeld_spin": 1.97}, {"part": "H", "count": 1, "distances_Å": {"Co–H": 1.588}, "Hirshfeld_charge_e": -0.25, "Hirshfeld_spin": 0.0}, {"part": "F", "count": 1, "distances_Å": {"Co–F": 1.854}, "Hirshfeld_charge_e": -0.46, "Hirshfeld_spin": 0.04}], "angles_degrees": {"F–Co–H": [180]}, "zero_point_energy_eV": 0.185, "harmonic_wavenumbers_cm⁻¹": "423 424 506 1624", "atoms_Å": "Co 0.000 0.000 0.000; H -0.854 -1.256 -0.460; F 1.005 1.464 0.533"}}], "notes_on_the_results": {"doubts": ["In ωB97M-V, CoHF⁺ is a mixture of spins (⟨S²⟩ is 2.19, against 2.00 for a pure triplet), and no energy is corrected for that.", "In the reference determinant of B2GP-PLYP-D3(BJ), CoHF⁻ is a mixture of spins (⟨S²⟩ is 2.42, against 2.00 for a pure triplet), which makes B2GP-PLYP-D3(BJ) less sure.", "The methods disagree on the spin of CoF: the quintet is lower in B2GP-PLYP-D3(BJ), by up to 0.10 eV. The relaxed CoF is taken as the triplet in every method.", "In ωB97M-V, CoF is a mixture of spins (⟨S²⟩ is 2.34, against 2.00 for a pure triplet), and no energy is corrected for that.", "In the reference determinant of CCSD(T), CoH is a mixture of spins (⟨S²⟩ is 2.36, against 2.00 for a pure triplet), which makes CCSD(T) and B2GP-PLYP-D3(BJ) less sure.", "In B2GP-PLYP-D3(BJ), CoH slid away from the electronic state that it started in.", "The methods disagree on the spin of CoH⁻: the doublet is lower in B2GP-PLYP-D3(BJ), by up to 0.23 eV. The relaxed CoH⁻ is taken as the quartet in every method.", "In the reference determinant of B2GP-PLYP-D3(BJ), CoHF⁻ at the neutral's structure is a mixture of spins (⟨S²⟩ is 2.43, against 2.00 for a pure triplet), which makes B2GP-PLYP-D3(BJ) less sure."]}, "run_times": ["ωB97X-D3(BJ) relaxations of a neutral species, with its vibrations, and its single points in four functionals and with spin–orbit coupling, and its ions at that structure, its Hartree–Fock orbitals and its dipole in small fields, in PySCF, 5 runs (1 to 3 atoms): 6 to 311 s each on 4 vCPUs (AMD EPYC).", "CCSD(T) in a quadruple-zeta basis, in PySCF, 6 runs (2 to 3 atoms): 43 to 222 s each on 8 vCPUs (AMD EPYC, Intel Xeon).", "search over the ions' shapes, conformers and spins, with the learned potential OrbMol-v2 (3 atoms): 15 s on 4 vCPUs (Intel Xeon).", "ωB97X-D3(BJ) relaxations of a cation, with its vibrations, and its single points in four functionals and with spin–orbit coupling, in PySCF, 5 runs (1 to 3 atoms): 4 to 284 s each on 4 vCPUs (AMD EPYC, Intel Xeon).", "ωB97X-D3(BJ) relaxations of an anion, with its vibrations, and its single points in four functionals and with spin–orbit coupling, in PySCF, 5 runs (1 to 3 atoms): 4 to 296 s each on 4 vCPUs (AMD EPYC).", "CCSD(T) in a quadruple-zeta basis, in PySCF, 9 runs (1 to 2 atoms): 4 to 41 s each on 4 vCPUs (AMD EPYC).", "search over shapes, conformers and spins, with the learned potential OrbMol-v2 (2 atoms): 11 s on 4 vCPUs (AMD EPYC)."]}